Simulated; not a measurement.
{"formula": "GaAl2N3", "space_group": "Cc", "property": "spontaneous polarisation and its reversal", "method": {"name": "r²SCAN, by the Berry phase along a path from a relaxed non-polar structure, at 0 K", "program": "Our DFT code, with our own scripts for that structure, the path, the branch and the barrier", "known_error": "No measurement tests this route's polarisation, but those of 22 ferroelectric phases were typically 28% from the measured ones in our tests."}, "notes": ["The polarisation by this route is the change from the reference, a non-polar structure halfway to the reversed crystal, on the one branch that the Berry phase follows over 7 points of a path from there to the crystal, which are interpolated and not relaxed. It is the charge that this route carries, and one that moves other atoms, or turns whole molecules, can give another size or the opposite sign.", "The components add as vectors along the cell's oblique axes, and so aren't projections.", "The reference was relaxed with its symmetry held, and is given with its own axes, origin and order of sites.", "The ideal field comes from the path's steepest slope of the energy against the polarisation, with the whole crystal turning over at once. Real crystals switch at far lower fields, by moving the walls between domains, if they don't break down first.", "Of five far references that were found, DFT was given only the two that a learned potential, PET-OMat, chose after relaxing each itself. No value here is the potential's.", "The remaining notes are on the crystal's structure and ground state.", "The gap in r²SCAN is typically 20 to 30% too narrow, by our tests."], "caution": "Some of these results are doubtful; see the notes after them.", "values": {"spontaneous_polarisation_μC_per_cm2": null, "switching_barrier_upper_bound_meV_per_atom": 1220, "polar_well_depth_upper_bound_meV_per_atom": 169, "ideal_switching_field_upper_bound_MV_per_cm": 492, "polarisation_by_this_route_μC_per_cm2": 175, "its_components_along_the_axes_μC_per_cm2": {"a": -151, "c": -151}, "quanta_between_branches_μC_per_cm2": {"a": 67.2, "c": 67.2}, "shifts_along_the_polarisation_Å": {"Ga": 0.78, "Al1": 0.78, "Al2": 0.78, "N1": -0.51, "N2": 0.81, "N3": -0.3}, "reference_band_gap_eV": 3.15, "reference_energy_above_the_crystal_meV_per_atom": 169, "reference_structure": {"space_group": "P-1", "cell": {"a": 5.611, "b": 5.619, "c": 5.626, "alpha": 60.14, "beta": 61.03, "gamma": 60.43}, "sites": [["Ga", "2i", 0.203, 0.2544, 0.4281], ["Al", "2i", 0.2483, 0.9289, 0.0728], ["Al", "2i", 0.3085, 0.5666, 0.7394], ["N", "2i", 0.1992, 0.9218, 0.7655], ["N", "2i", 0.2589, 0.5744, 0.4241], ["N", "2i", 0.2995, 0.2415, 0.0649]]}}, "structure": {"cell": {"a": 5.403, "b": 9.359, "c": 5.404, "beta": 109.48}, "sites": [["Ga", "4a", 0, 0.0844, 0], ["Al", "4a", 0, 0.2512, 0.4998], ["Al", "4a", 0.4993, 0.0831, 0.4998], ["N", "4a", 0.3692, 0.4123, 0.118], ["N", "4a", 0.3716, 0.245, 0.6281], ["N", "4a", 0.3837, 0.083, 0.1286]], "relaxed_in": "r²SCAN", "starting_structure": "a calculated one from the Alexandria database"}, "ground_state": {"method": "r²SCAN", "program": "our DFT code", "energy_above_hull_meV_per_atom": 18, "magnetic_order": "none"}, "repeats": [{"of": "a switching path", "report": ["Where the record gives no value, any figure that this repeat has for it isn't a value either.", "Spontaneous polarisation, by VASP with r²SCAN, on the crystal relaxed again in that code: not settled. It is the change from a non-polar structure, and each one that DFT was given couldn't be relaxed, or changed too far as it relaxed.", "Only the references that set the first code's values were calculated."], "run_times": {"this_calculation": ["The learned potential PET-OMat, finite-difference Hessian to precondition DFT's relaxation, 7 runs (12 atoms): 11 to 15 s each on 4 vCPUs (AMD EPYC), summing to 89 s."]}}], "notes_on_the_results": {"notes": ["The polarisation is given as this route's and not as the crystal's, since a path with a barrier of over 300 meV per atom doesn't show that a field could reverse the crystal.", "The shifts of the crystal's sites run from the reference to the crystal, and are measured from the mean of the N atoms. The largest shift in any direction is 2.11 Å, of Al.", "The path has a hump, 34% of the way from the crystal to the reference. It may be far smaller or absent on a better path, and another route could be easier. Without the hump, the barrier would be the reference's own height.", "The path has a gap at every point that was calculated.", "The search went on to far references, which take a large shear, or a shift of over 1.2 Å for some atom or 0.56 Å as a root mean square. Their paths' values are printed only for comparison, since a real crystal may well not switch by so long a route.", "A far one, in space group P-1, lies 882 meV per atom above the crystal. Its unrelaxed path's barrier is 882 meV per atom, and it carries 151 μC/cm².", "A far one, in space group C2/c, lies 625 meV per atom above the crystal. Its unrelaxed path's barrier is 973 meV per atom, and it carries 143 μC/cm².", "The remaining notes are on the crystal's structure and ground state.", "Another structure of this formula, one from the Materials Project in space group Cm, lies 12 meV per atom below the crystal."]}, "run_times": {"this_property": ["Our DFT code, r²SCAN relaxation, 6 runs (12 atoms): from 4 s (4×4×4 k-mesh, 2 steps) to 15 s (100 k-points, 12 steps) on 16 vCPUs (AMD EPYC), summing to 58 s.", "Our DFT code, r²SCAN relaxation, 4 runs (12 atoms): from 8 s (100 k-points, 2 steps) to 19 s (80 k-points, 13 steps) on 4 vCPUs (AMD EPYC), summing to 53 s.", "Our DFT code, r²SCAN single point, 3 runs (12 atoms): from 11 s (378 k-points) to 14 s (270 k-points) on 4 vCPUs (AMD EPYC), summing to 37 s.", "Our DFT code, r²SCAN single point, 2 runs (12 atoms): 7 s (7×7×7 k-mesh) and 9 s (294 k-points) on 16 vCPUs (AMD EPYC).", "Our DFT code, r²SCAN single point with band energies, 4 runs (12 atoms): from 6 s (80 k-points, bands at 128 k-points) to 9 s (180 k-points, bands at 455 k-points) on 16 vCPUs (AMD EPYC), summing to 28 s.", "Our DFT code, r²SCAN single point with band energies, 3 runs (12 atoms): from 8 s (4×4×4 k-mesh, bands at 7 k-points) to 10 s (80 k-points, bands at 27 k-points) on 4 vCPUs (AMD EPYC), summing to 27 s.", "Our DFT code, r²SCAN single point with Berry-phase polarisation, 17 runs (12 atoms): from 20 s (5×5×5 k-mesh) to 49 s (252 k-points) on 4 vCPUs (AMD EPYC), summing to 11 min.", "Our DFT code, r²SCAN single point with Berry-phase polarisation, 11 runs (12 atoms, 9×9×9 k-mesh): 32 to 92 s each on 16 vCPUs (AMD EPYC), summing to 9.4 min.", "The learned potential PET-OMat, screening of polarisation-switching paths (12 atoms, 5 paths): 24 s on 4 vCPUs (AMD EPYC).", "Together these used 3.8 vCPU-hours."]}}